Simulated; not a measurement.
{"formula": "HgCr2O4", "space_group": "Fd-3m", "property": "magnetic ground state among collinear orders", "method": {"name": "r²SCAN+U (U = 1 eV on Cr)", "program": "dft", "known_error": "On oxides and halides with a U in our tests, it told rightly whether a magnet has a net moment or is an antiferromagnet in 158 of 184, missed measured ordered moments by 0.3 μB on average, and gave an order to 10 of 11 that really have none. Its competing phases and elements may have used one too. Put on one zero, their energies agreed within 0.13 meV per atom in nine of ten, but about one magnetic run in fifty ended in another state."}, "notes": ["The moments are spins alone, and a site's is that within a sphere whose radius is about 0.4 of its atom's shortest bond.", "The values with spin–orbit coupling rest on a further run, with no atom moved and the spins started along c. All the others leave it out.", "In our tests on oxides, the gap in r²SCAN with a U missed measured ones by 0.5 eV on average, and was about as often too wide as too narrow."], "caution": "Some of these results are doubtful; see the notes after them.", "values": {"magnetic_order": "ferromagnetic", "kind_of_order_is_decided_in_this_method": true, "net_moment_μB_per_formula_unit": 6.0, "magnetisation_T": 0.85, "site_moments_μB": {"Cr": 2.5}, "with_spin_orbit": {"sizes_of_spin_moments_μB": {"Cr": 2.5}, "net_spin_moment_μB_per_formula_unit": 6.0}, "without_it_on_the_same_k_points": {"sizes_of_spin_moments_μB": {"Cr": 2.5}, "net_spin_moment_μB_per_formula_unit": 6.0}, "list_of_orders": [{"order": "parallel spins", "energy_meV_per_magnetic_atom": 0}, {"order": "spins opposed in 1/4 of the Cr–Cr pairs at 3.08 Å and half at 5.33 Å", "energy_meV_per_magnetic_atom": 3.6}, {"order": "spins opposed in 1/3 of the Cr–Cr pairs at 3.08 Å and 2/3 at 5.33 Å", "energy_meV_per_magnetic_atom": 4.5}, {"order": "spins opposed in half of the Cr–Cr pairs at 3.08 Å and half at 5.33 Å", "energy_meV_per_magnetic_atom": 10.1}]}, "structure": {"origin_choice": 2, "cell": {"a": 8.698}, "sites": [["Hg", "8a", 0.125, 0.125, 0.125], ["Cr", "16d", 0.5, 0.5, 0.5], ["O", "32e", 0.2708, 0.2708, 0.2708]], "relaxed_in": "r²SCAN+U (U = 1 eV on Cr)", "starting_structure": "a measured one from the Crystallography Open Database"}, "measured": ["The measured magnetic order is antiferromagnetic, in an orthorhombically distorted phase, by neutron diffraction, on a polycrystal, at low temperature (Matsuda et al., arXiv:0707.0280, 2007).", "The measured ordered moment of its Cr atoms is 1.74 μB, assuming a single magnetic phase, at a low temperature, by neutron diffraction, on a polycrystal (Matsuda et al., arXiv:0707.0280, 2007).", "A real order can be non-collinear, or repeat over a longer distance than any of the few arrangements that are calculated.", "An ordered moment that is measured by neutrons includes the orbital part, and in an antiferromagnet is lowered by zero-point fluctuations of the spins, while a calculated one is the spin within a sphere."], "ground_state": {"method": "r²SCAN+U", "program": "dft", "energy_above_hull_meV_per_atom": 9}, "notes_on_the_results": {"notes": ["By their coarse meshes of k-points, the list's energies can be several meV off.", "This is the lowest state found from seven collinear starts. The list's distances and energies, per Cr, are from rougher runs with fewer k-points, on the structure relaxed from parallel spins. With the two compared states relaxed and with the full k-points, the best other state lies 3.3 meV per Cr higher. The gap depends on the magnetic order: on the k-points of the final runs in r²SCAN+U, an order with opposed spins at +3.3 meV per Cr has a gap about 0.3 eV wider than the given order's. The list leaves out further states, from +11.2 up."]}}